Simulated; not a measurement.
{"formula": "V5O12", "space_group": "P2_1/c", "property": "Bader charges", "method": {"name": "r²SCAN+U (U = 1 eV on V), with Bader's analysis of the density", "program": "our DFT code", "known_error": "In our tests on over 100 crystals, our DFT code's and VASP's mean charges of an element differed by 0.01 e in the median, and by about 0.3 e at most, in perchlorates, where our DFT code's match a calculation with all the electrons."}, "notes": ["Sites are numbered by element in the order of the structure's list, and are given only where an element's atoms differ by 0.05 e or more.", "A Bader charge is not an oxidation state: in a salt it's usually smaller, and in an alloy it also counts how the atoms share the space.", "Our own script averages the atoms' charges, and gives any maximum of the density on a bond between two like atoms of a non-metal or metalloid to those atoms.", "The remaining notes are on the crystal's structure and ground state.", "r²SCAN+U can choose the wrong magnetic order, or give one to a crystal that really has none.", "A U can give moments to a compound with one d electron that really has none, as it does the metal SrVO₃, and VO₂, whose ions really pair."], "caution": "The crystal's structure or ground state is in some doubt; see the notes after the results.", "structure": {"cell": {"a": 8.919, "b": 8.957, "c": 15.287, "beta": 124.99}, "sites": [["V", "4e", 0.0394, 0.1192, 0.1414], ["V", "4e", 0.1311, 0.5316, 0.8751], ["V", "4e", 0.242, 0.6226, 0.1395], ["V", "4e", 0.3861, 0.5238, 0.6297], ["V", "4e", 0.4764, 0.2485, 0.9978], ["O", "4e", 0.0321, 0.2, 0.6677], ["O", "4e", 0.0696, 0.4932, 0.7459], ["O", "4e", 0.0613, 0.5949, 0.1441], ["O", "4e", 0.1953, 0.5713, 0.022], ["O", "4e", 0.1511, 0.5737, 0.4713], ["O", "4e", 0.2283, 0.0919, 0.1349], ["O", "4e", 0.3015, 0.1299, 0.4397], ["O", "4e", 0.302, 0.6935, 0.6648], ["O", "4e", 0.3253, 0.666, 0.9104], ["O", "4e", 0.4273, 0.5071, 0.2415], ["O", "4e", 0.4346, 0.11, 0.0642], ["O", "4e", 0.4947, 0.1713, 0.9033]], "relaxed_in": "r²SCAN+U (U = 1 eV on V)", "starting_structure": "a calculated one from the Materials Project"}, "values": {"mean_charges_e": {"V": 2.34, "O": -0.98}, "charges_of_unlike_sites_e": {"V1": 2.31, "V2": 2.32, "V3": 2.32, "V4": 2.44, "V5": 2.32, "O1": -0.97, "O2": -0.99, "O3": -0.97, "O4": -0.98, "O5": -0.93, "O6": -0.98, "O7": -0.99, "O8": -0.98, "O9": -0.99, "O10": -0.96, "O11": -0.99, "O12": -0.99}, "mean_basin_volumes_Å3": {"V": 7.3, "O": 16.7}}, "ground_state": {"method": "r²SCAN+U", "program": "our DFT code", "energy_above_hull_meV_per_atom": 28, "magnetic_order": "ferromagnetic", "kind_of_order_is_decided_in_this_method": false}, "notes_on_the_results": {"notes": ["The basins leave out 5% of the cell, where the density is under 0.001 electrons per bohr³.", "The remaining notes are on the crystal's structure and ground state.", "The magnetic order is undecided, since the lowest states are too close to rank with confidence."]}, "run_times": {"this_property": ["Our DFT code, r²SCAN+U single point with Bader charges (68 atoms, 36 k-points, spin-polarised): 3.8 min on 16 vCPUs (AMD EPYC)."]}}